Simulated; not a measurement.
{"formula": "MnIr3", "space_group": "C2/m", "property": "magnetocrystalline anisotropy and orbital moments", "method": {"name": "r²SCAN with spin–orbit coupling, in the projected form, by second variation, summed by tetrahedra", "program": "dft", "known_error": "On 20 ferromagnetic metals in our tests, given their measured structures and orders, it had the measured easy direction for 16 and the anisotropy constant within a factor of two for 10, but another order can reverse its sign. r²SCAN has no unique form for spins that can tilt. On 60 random magnets with small cells, in the DFT code but with smearing, older PAW data and coarser k-meshes, the spin–orbit part in its multicollinear form, which we trust less, differed from the projected form's by a median of 21%, and had the other sign for 6. In the projected form, second variation came within 10% of self-consistent runs for 56 of the 58 of those that had both."}, "notes": ["In the calculated order, spins are opposed in half of the Mn–Mn pairs at 2.73 Å. The real crystal's pattern can be another.", "With so heavy an element, second variation can be a third off a self-consistent result.", "The anisotropy is for 0 K, and includes the dipolar energy. We haven't tested the orbital moments against measurements.", "An element's sites are numbered as they come in the structure.", "The remaining notes are on the crystal's structure and ground state.", "A non-collinear magnetic order, of which none was calculated, may be lower.", "r²SCAN can give a metal moments that are too large, or that the real one lacks, and can choose the wrong order."], "caution": "The crystal's structure or ground state is in some doubt; see the notes after the results.", "values": {"anisotropy_constant_MJ_per_m3": 3.36, "anisotropy_energy_meV_per_magnetic_atom": 1.2, "easy_axis": "[−0.20 0.90 1]", "hard_axis": "[0.78 −0.71 1]", "direction_is_clear_of_the_k_point_error": true, "orbital_moments_μB": {"spins along [−0.20 0.90 1]": {"Mn": 0.071, "Ir1": 0.022, "Ir2": 0.045}, "spins along [0.14 1 −0.15]": {"Mn": 0.081, "Ir1": -0.028, "Ir2": 0.05}}}, "structure": {"cell": {"a": 8.96, "b": 2.727, "c": 4.669, "beta": 100.55}, "sites": [["Mn", "2a", 0, 0, 0], ["Ir", "2d", 0, 0.5, 0.5], ["Ir", "4i", 0.2504, 0, 0.7487]], "relaxed_in": "r²SCAN", "starting_structure": "a calculated one from the Alexandria database"}, "ground_state": {"method": "r²SCAN", "program": "dft", "energy_above_hull_meV_per_atom": 28, "magnetic_order": "antiferromagnetic"}, "notes_on_the_results": {"notes": ["Spin–orbit coupling is added to the collinear state by second variation. In r²SCAN the spin moments within atomic spheres are Mn ±3.61; Ir2 ±0.09 and 0.00 μB.", "The easiest direction is [−0.20 0.90 1]. Spins along [0.14 1 −0.15] cost 1.18 meV per magnetic atom more, and along [0.78 −0.71 1], the hardest, 3.26. The barrier between the first two is K = 3.36 MJ/m³, to within about 0.09 from the k-points and how they are summed. The order has less symmetry than the crystal, and this is for the domain whose spins are reversed by the shortest step along [110] and kept by that along [1 −1 0].", "In meV per magnetic atom, the energy along [0.14 1 −0.15] less that along [−0.20 0.90 1] is made of +1.11 from spin–orbit coupling in second variation with smearing, +0.07 from removing the smearing and +0.00 from the dipolar fields between the atoms (without a sample's shape). Half the change in each element's spin–orbit energy is Mn −0.22, Ir +1.44. That splits what two elements cause together equally between them, and would add up to the first part if second order were exact.", "Orbital moments are means over a site's atoms, projected on orthogonalised (Löwdin) atomic orbitals, in second variation, and positive where parallel to the atom's spin.", "The dipolar part is summed over the spin density of the run without spin–orbit coupling. It leaves out each atom's field on itself, taking an atom to be all the points that lie nearest to it.", "In its projected form, r²SCAN sees the spin density only along the direction that is being tested, so a tilt of the spins away from that direction has no exchange field.", "The finest k-mesh has 5,184 points. The directions' energies are summed on it by tetrahedra, which have no smearing but converge more slowly with the k-mesh. The density, the spin and orbital moments and the elements' shares have a Gaussian smearing of 0.1 eV. The PAW data and the cutoff, of 627 eV, are the defaults of the DFT code.", "The remaining notes are on the crystal's structure and ground state.", "Another structure of this formula, one built by analogy with a form of FeIr₃, in space group I4/mmm, lies 12 meV per atom below the crystal.", "In its magnetic order, a distortion shifts atoms by up to 0.02 Å, which is averaged out in the structure that is given."]}, "run_times": {"this_property": ["r²SCAN single point (16 atoms, 192 k-points, spin-polarised): 38 s on 16 vCPUs (Intel Xeon).", "NumPy and SciPy, dipolar sum over the spin density: 4 s on 16 vCPUs (Intel Xeon).", "r²SCAN single point with force-theorem magnetic anisotropy, continued from the converged state, 2 runs (16 atoms, 192 k-points, spin-polarised): 10 min (1,536-point k-mesh for the non-self-consistent bands) and 36 min (5,184-point k-mesh for the non-self-consistent bands) on 16 vCPUs (Intel Xeon).", "Together these used 13 vCPU-hours."]}}